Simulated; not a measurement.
{"formula": "Cu2(PO4)(OH)", "space_group": "P2_1/c", "property": "lattice thermal conductivity", "of": {"temperature_K": 600}, "method": {"name": "the phonons' Boltzmann equation with three-phonon, four-phonon and isotope scattering but none by spins, and wave-like tunnelling between branches, on forces from r²SCAN", "program": "The DFT code, phono3py 4.13 and FourPhonon 1.3, with our own scripts for the force constants", "known_error": "In our tests near 300 K, some in PBEsol, crystals that were too anharmonic for this method or had imaginary modes came out at 0.3 to 4 times the measured value."}, "notes": ["The forces are those of the antiferromagnetic state that was calculated, at 0 K. Heat that the spins carry is left out, and so is their scattering of phonons. That scattering would lower the lattice's part, above all where the spins are disordered. In our test at 300 K, MnF₂, MnO and MnTe, and NiO and Fe₂O₃ with a U, came out at 0.7 to 1.4 times their measured conductivities, but Cr₂O₃ at 3.4 times.", "An element's sites are numbered in the order in which the structure lists them.", "Wavevectors q are in the reciprocal axes of the conventional cell.", "The remaining notes are on the crystal's structure and ground state.", "r²SCAN can choose the wrong magnetic order, or give one to a crystal that really has none."], "caution": "Some of these results are doubtful; see the notes after them.", "structure": {"cell": {"a": 5.872, "b": 8.401, "c": 9.928, "beta": 126.01}, "sites": [["Cu", "4e", 0.1197, 0.1247, 0.1382], ["Cu", "4e", 0.2488, 0.5015, 0.9989], ["H", "4e", 0.4091, 0.2097, 0.4225], ["P", "4e", 0.2397, 0.749, 0.2321], ["O", "4e", 0.1023, 0.7262, 0.8225], ["O", "4e", 0.1322, 0.5895, 0.1315], ["O", "4e", 0.1468, 0.6148, 0.6022], ["O", "4e", 0.377, 0.1029, 0.3761], ["O", "4e", 0.4411, 0.2479, 0.1436]], "relaxed_in": "r²SCAN", "starting_structure": "a measured one from the Crystallography Open Database"}, "values": {"conductivity_W_per_m_K": null}, "ground_state": {"method": "r²SCAN", "program": "dft", "energy_above_hull_meV_per_atom": 3, "magnetic_order": "antiferromagnetic"}, "notes_on_the_results": {"notes": ["The conductivity isn't settled, since the calculation gives its phonons a mean width of 17.7% of their frequencies, counting none as over 100%, which is too wide for the method, whose limit is 8%. That width may be the method's error, since the crystal has stiff bonds, with phonons up to 3623 cm⁻¹, and where such bonds swing, as in a molecular ion, this method can overstate four-phonon scattering. Without four-phonon scattering, whose calculated rates are unsure once they are so high, the mean width would be 7.6%. The fitted force constants give no imaginary phonon.", "The solution itself came to 1.11 W/(m K), as a mean over directions. That and the figures below may be far off, and count as no values. In our tests, crystals that were too anharmonic mostly came out at 0.4 to 0.9 times their measured conductivities, but CuI at 4 times. The force constants were fitted to the forces in 36 randomly displaced supercells, with Born charges found by perturbation theory with PBEsol+U, on the crystal as relaxed in that, with a U of 7 eV on Cu.", "By direction, the solution came to 0.96 W/(m K) along a, 1.15 along b and 1.19 along c, and its principal values are 0.95, 1.15 and 1.23. The lowest lies 13° from a.", "The heat capacity is 3.18 MJ/(m³ K). In displacements as large as classical thermal motion's, the cubic forces are 22% of the harmonic ones. The strongest bonds set that figure, which says little of a loosely held atom. Over all the modes, most of which carry little heat, the phonons' widths are on average 17.7% of their frequencies, and would be 7.6% without four-phonon scattering. Four-phonon collisions make 36% of the scattering of those that carry the heat.", "Half of the heat is carried by phonons below 66 cm⁻¹, and nine tenths below 455, in a spectrum that reaches 3623 and whose widest gap runs from 1121 to 3614. Half is carried by free paths of over 0.65 nm, in modes that hold 1.4% of the heat capacity. Half is carried by phonons that are faster than 2.0 km/s, and half by those that live longer than 0.37 ps. These medians follow whichever modes still carry the heat, so more scattering can raise them.", "By frequency, in steps of 100 cm⁻¹ from zero, the shares of the heat are 57, 17, 10, 5, 3, 2, 1, 0, 0 and 1%, with 5% above 1000. By branch, counted from the lowest at each wavevector, the first 6 carry 22, 19, 8, 2, 1 and 2%, and the other 102 together 46%.", "These are the 8 modes with the largest shares of the heat on this mesh of 175 wavevectors, each with its number of equivalent wavevectors, its frequency, speed and lifetime, and their joint share: branch 1 at q = (0, 0, 1/5), ×2, 24 cm⁻¹, 2.6 km/s, 8.8 ps, 4.9%; branch 2 at q = (1/7, 0, −1/5), ×2, 27 cm⁻¹, 3.2 km/s, 5.0 ps, 4.4%; branch 2 at q = (0, 1/5, 0), ×2, 30 cm⁻¹, 3.6 km/s, 3.5 ps, 3.8%; branch 2 at q = (0, 1/5, 1/5), ×4, 33 cm⁻¹, 2.8 km/s, 2.8 ps, 3.2%; branch 1 at q = (1/7, 1/5, −1/5), ×4, 30 cm⁻¹, 2.5 km/s, 2.8 ps, 2.6%; branch 1 at q = (1/7, 0, −1/5), ×2, 20 cm⁻¹, 2.6 km/s, 4.2 ps, 2.5%; branch 3 at q = (0, 1/5, 0), ×2, 35 cm⁻¹, 3.9 km/s, 1.9 ps, 2.3%; branch 1 at q = (0, 1/5, 1/5), ×4, 28 cm⁻¹, 2.2 km/s, 3.2 ps, 2.2%. The modes nearest Γ also stand for the longer waves that the mesh misses, so their shares, and those of the lowest frequencies, depend on the mesh. The four-phonon rates are sampled at random, so the lifetime and share of a mode that is scattered mostly that way can be far off.", "It would be 21% higher without four-phonon scattering, the same with one isotope of each element, and the same by relaxation times, which treat every collision as resisting the flow. Tunnelling between modes gives 77% of it, or 0.85 W/(m K), which is left out of the shares of the heat above. Our own correction for the longest sound waves, which phono3py's mesh samples poorly, gives 4% of the conductivity. In grains of 100 nm, whose walls scatter every phonon, it is 1.09 W/(m K), or 98% as much. That includes 0.85 W/(m K) of tunnelling, which was calculated again with the walls' scattering added to the modes' widths. Of the heat in those grains, tunnelling aside, half is carried below 76 cm⁻¹ and nine tenths below 473, and the lowest three branches carry 46%. With tunnelling, the conductivity within such a grain is 0.95 W/(m K) along a, 1.14 along b and 1.17 along c. Tunnelling isn't calculated again for the mean values without four-phonon scattering and with one isotope of each element, but is held at 0.85 W/(m K).", "By the fitted force constants, the lowest optical mode at Γ is 64 cm⁻¹, moving the atoms mostly along a, with 56% of its kinetic energy on Cu (33% on Cu2 and 23% on Cu1) and 37% on O (16% on O5); and the lowest mode of the waves that double the cell, at q = (0, 1/2, 0), is 39 cm⁻¹, moving the atoms mostly along a, with 58% of its kinetic energy on Cu (30% on Cu1 and 28% on Cu2), 31% on O and 11% on P. Under 40 cm⁻¹ the fit can be off by tens of cm⁻¹, and can hide a weak instability. A mode can be low because its atoms are heavy, so these shares needn't show which atom is held most loosely.", "At 600 K its phonons are strongly damped. Heat then also shifts their frequencies, which is left out, and can change the value by a third or more. The widths and the four-phonon share may be too high, and the conductivity too low, since the crystal has stiff bonds, with phonons up to 3623 cm⁻¹, and where such bonds swing, as in a molecular ion, this method can overstate four-phonon scattering. Hydrogen's zero-point motion is large, and its effect on the force constants is left out. In our test, r²SCAN gave LiH 1.5 times its measured conductivity, and NaH 3 times a pressed pellet's.", "A separate calculation of its harmonic spectrum, by frozen waves, found no imaginary mode at its own wavevectors.", "The remaining notes are on the crystal's structure and ground state.", "The crystal's relaxation began in space group Pnnm with 36 atoms in the primitive cell, and didn't keep that symmetry.", "Without a U, the gap in r²SCAN of a compound with moments on an open d shell can be several times too narrow."]}, "run_times": {"this_property": ["Drawing of randomly displaced supercells: 10 s on 4 vCPUs (Intel Xeon).", "r²SCAN single point, 40 runs (spin-polarised): from 1.7 min (288 atoms, 2 k-points) to 13 min (360 atoms, 2×2×2 k-mesh) on 16 vCPUs, summing to 2.9 h.", "PBEsol+U single point, 3 runs (72 atoms, spin-polarised): from 23 s (18 k-points) to 61 s (60 k-points) on 16 vCPUs (Intel Xeon), summing to 2.4 min.", "PBEsol+U search for the lowest filling of the orbitals (72 atoms, 6 k-points, spin-polarised, light settings): 87 s on 16 vCPUs (Intel Xeon).", "PBEsol+U relaxation (72 atoms, 18 k-points, spin-polarised, 7 steps): 32 s on 16 vCPUs (AMD EPYC).", "PBEsol+U single point with band energies, 2 runs (72 atoms, 60 k-points, spin-polarised): 84 s (bands at 59 k-points) and 90 s (bands at 15 k-points) on 16 vCPUs.", "PBEsol+U DFPT permittivity and Born charges with their ground state (72 atoms, 24 k-points, further k-points of its own for the field's response, spin-polarised): 2.6 min on 16 vCPUs (AMD EPYC).", "phono3py and FourPhonon, phonon Boltzmann transport with three-phonon scattering and randomly sampled four-phonon processes, after a fit of force constants to given forces (36 atoms, 175 three-phonon q-points): 11 min on 16 vCPUs (Intel Xeon).", "Together these used 53 vCPU-hours."]}}